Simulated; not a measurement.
{"formula": "TaVPt14", "space_group": "P4/mmm", "property": "magnetic ground state among collinear orders", "method": {"name": "r²SCAN", "program": "dft", "known_error": "On metals of V to Ni other than oxides and halides in our tests, it told rightly whether a magnet has a net moment or is an antiferromagnet in 82 of 96, made strong magnets' net moments 14% too large on average, and gave moments to 13 of 22 that have no magnetic order. Its competing phases and elements may have used any of our builds. Put on one zero, their energies agreed within 0.13 meV per atom in nine of ten, but about one magnetic run in fifty ended in another state."}, "notes": ["The moments are spins alone, and a site's is that within a sphere whose radius is about 0.4 of its atom's shortest bond.", "A label such as Pt4 counts that element's sites, in the structure's order.", "The values with spin–orbit coupling rest on a further run, with no atom moved and the spins started along c. All the others leave it out.", "Plain r²SCAN's moments in the antiferromagnetic metals that we tested were about right where the measured ones are large, but 1 to 2 μB too high where those are about 2 μB or less. Plain r²SCAN also gives moments, small or large, to many metals that have no magnetic order."], "caution": "Some of these results are doubtful; see the notes after them.", "structure": {"cell": {"a": 5.545, "c": 7.929}, "sites": [["Ta", "1a", 0, 0, 0], ["V", "1c", 0.5, 0.5, 0], ["Pt", "1b", 0, 0, 0.5], ["Pt", "1d", 0.5, 0.5, 0.5], ["Pt", "2e", 0, 0.5, 0.5], ["Pt", "2f", 0, 0.5, 0], ["Pt", "8r", 0.2512, 0.2512, 0.241]], "relaxed_in": "r²SCAN", "starting_structure": "a calculated one from the Alexandria database"}, "values": {"magnetic_order": "antiferromagnetic", "kind_of_order_is_decided_in_this_method": true, "net_moment_μB_per_formula_unit": 0.0, "site_moments_μB": {"V": [1.35, -1.35], "Pt4": [0.03, -0.03]}, "with_spin_orbit": {"sizes_of_spin_moments_μB": {"V": 1.4}}, "without_it_on_the_same_k_points": {"sizes_of_spin_moments_μB": {"V": 1.4}}, "list_of_orders": [{"order": "the ground state's order (spins opposed in none of the V–V pairs at 5.55 Å and all at 7.90 Å)", "energy_meV_per_magnetic_atom": -4.6}, {"order": "parallel spins", "energy_meV_per_magnetic_atom": 0}, {"order": "spins opposed in half of the V–V pairs at 5.55 Å and half at 7.90 Å", "energy_meV_per_magnetic_atom": 13.1}, {"order": "spins opposed in half of the V–V pairs at 5.55 Å and none at 7.90 Å", "energy_meV_per_magnetic_atom": 15.5}, {"order": "spins opposed in all of the V–V pairs at 5.55 Å and all at 7.90 Å (1.0 μB on V)", "energy_meV_per_magnetic_atom": 28}]}, "ground_state": {"method": "r²SCAN", "program": "dft", "energy_above_hull_meV_per_atom": 35}, "notes_on_the_results": {"notes": ["By their coarse meshes of k-points, the list's energies can be several meV off.", "Spins are parallel out to 7.84 Å, and opposed in all of the V–V pairs at 7.93 Å and in all at 9.68 Å. The spins form alternating (001) layers, 7.9 Å apart.", "This is the lowest state found from eight collinear starts. The list's distances and energies, per V, are from rougher runs with fewer k-points, on the structure relaxed from parallel spins. With the two compared states relaxed and with the full k-points, this state lies 8.4 meV per V below parallel spins. The list leaves out further states, from +15.8 up."]}}